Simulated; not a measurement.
{"material": "amorphous Si₁O₁.₂₂N₀.₅₂ on InAlAs₂", "family": "amorphous insulators on silicon, germanium and other cubic channels", "design": {"channel": "InAlAs2", "host": "Si", "guest": null, "share": 0.2, "nitrogen": 0.3}, "what": "one periodic stack of amorphous Si₁O₁.₂₂N₀.₅₂ and InAlAs₂(001), with two interfaces", "formula": "Al24In24As40N36O82Si62", "method": "A stack is periodic, with two abrupt interfaces on InAlAs₂(001), and has no native oxide, interlayer, hydrogen or fixed charge. Both of the channel's faces end in Al and In. The insulator has just enough extra anions to take the electrons of the faces' cut bonds. The channel is an unstrained, ordered cell of eight atoms, and not a random alloy. The insulator was melted and quenched between the faces by the learned potential PET-MAD, with every mass set to 25 u, under restraints that keep the channel whole, its back bonds free of anions, the anions apart and the film unpolarised. Then r²SCAN relaxed it for up to about eight steps at one k-point, with the channel's inner planes held, and lined up the two sides by the potentials at their atoms. The insulator's edges are medians over 6 cells of the glass alone, which PET-MAD quenched and r²SCAN relaxed. They are from PBE0 with 1/ε∞ of exact exchange, in one snapshot of PET-MAD's zero-point and 300 K vibrations. The channel's edges are HSE06's at r²SCAN's lattice, with the valence edge raised as spin–orbit coupling raises r²SCAN's. The code is our DFT code, but for the channel's lattice and spin–orbit shift and the glass's ε∞, which are VASP's.", "check_against_measurements": {"summary": "This method failed its check, against internal photoemission from one group on 12 channels and photoemission from seven groups on silicon. Between channels, a change in the insulator's conduction edge over the channel's valence edge was 0.68 eV off (root mean square), where 0.5 was allowed and predicting no change gives 0.70. A change of insulator was 0.69 eV off for electrons, against 0.64, and 0.87 for holes, against 0.92. Without silica, both were about twice as far off as predicting no change. Against internal photoemission, the conduction edges of insulators other than silica lay 0.5 eV too low on silicon, on average, and 0.5 eV too high on germanium. Barriers for holes were 0.7 eV too high on average, and Al₂O₃'s and HfO₂'s on silicon 0.9 to 2.3 eV too high. Nine of the alloy channels weren't compared, SiGe among them. The channel's gap, which the barrier for electrons subtracts, is unchecked, as are the density, the permittivity and the bonds.", "properties": {}}, "caveats": ["The potential feels no long-range field, and it sets where the ions near the interface end up, and so the interface's dipole. Melting eight pairs again in r²SCAN moved their mean barriers by up to 0.7 eV, and the standard errors leave that out.", "A stack has a gap if r²SCAN gives it over 0.3 eV at its one k-point. The others are averaged in, and the mean is unsound if they are the majority.", "By our own rule, a cell is partly crystallised if its cations' strongest Bragg peak is over half a perfect crystal's. Glassy ones have 0.15 to 0.4 of it, and some lie between.", "The hybrid's gaps of these glasses can miss those of real films by about 2 eV either way. Silica's is 9.9 eV against a measured 8.9 (Afanas'ev and Stesmans, 2000)."], "this_stack": {"electron_barrier_ev": 1.441, "hole_barrier_ev": 3.773, "r2scan_gap_at_one_k_point_ev": 1.231}, "mean_of_all_stacks": {"electron_barrier_ev": 2.611, "hole_barrier_ev": 2.604, "percent_with_a_gap": 90.0}, "partly_crystallised": false, "strongest_bragg_peak_of_the_cations": 0.142, "mean_atom_of_the_channel_faces": {"bonds_to_insulator_anions": 2.0, "bonds_to_insulator_cations": 0.062, "bonds_along_the_face": 0.0, "share_with_under_four_bonds": 0.25}, "largest_force_left_ev_angstrom": 0.096, "quench_ps": 13.8, "structure_from_learned_potential": {"lattice_angstrom": [[11.771, 0.0, 0.0], [0.0, 11.771, 0.0], [0.0, 0.0, 34.522]], "sites_fractional": [["Al", 0.0358, 0.0596, 0.4383], ["In", 0.2641, 0.262, 0.411], ["Al", 0.9889, 0.5563, 0.4436], ["In", 0.239, 0.7615, 0.4331], ["Al", 0.5003, 0.033, 0.4378], ["In", 0.8162, 0.3118, 0.4149], ["Al", 0.4591, 0.5408, 0.4366], ["In", 0.7068, 0.7139, 0.418], ["As", 0.1063, 0.3789, 0.3778], ["As", 0.405, 0.1201, 0.3807], ["As", 0.1, 0.8752, 0.3867], ["As", 0.3826, 0.6518, 0.3828], ["As", 0.6121, 0.3949, 0.3937], ["As", 0.901, 0.1285, 0.3837], ["As", 0.6024, 0.8884, 0.389], ["As", 0.8849, 0.6212, 0.3839], ["Al", 0.0051, 0.251, 0.3381], ["In", 0.2463, 0.9902, 0.3437], ["Al", 0.0028, 0.7512, 0.3411], ["In", 0.2543, 0.5054, 0.3426], ["Al", 0.512, 0.2579, 0.3421], ["In", 0.7515, 0.0029, 0.3437], ["Al", 0.503, 0.7614, 0.3409], ["In", 0.7456, 0.4965, 0.3407], ["As", 0.1142, 0.125, 0.2984], ["As", 0.3858, 0.375, 0.2984], ["As", 0.1142, 0.625, 0.2984], ["As", 0.3858, 0.875, 0.2984], ["As", 0.6142, 0.125, 0.2984], ["As", 0.8858, 0.375, 0.2984], ["As", 0.6142, 0.625, 0.2984], ["As", 0.8858, 0.875, 0.2984], ["Al", 0.0, 0.0, 0.2557], ["In", 0.25, 0.25, 0.2557], ["Al", 0.0, 0.5, 0.2557], ["In", 0.25, 0.75, 0.2557], ["Al", 0.5, 0.0, 0.2557], ["In", 0.75, 0.25, 0.2557], ["Al", 0.5, 0.5, 0.2557], ["In", 0.75, 0.75, 0.2557], ["As", 0.1142, 0.375, 0.2131], ["As", 0.3858, 0.125, 0.2131], ["As", 0.1142, 0.875, 0.2131], ["As", 0.3858, 0.625, 0.2131], ["As", 0.6142, 0.375, 0.2131], ["As", 0.8858, 0.125, 0.2131], ["As", 0.6142, 0.875, 0.2131], ["As", 0.8858, 0.625, 0.2131], ["Al", 0.0, 0.25, 0.1705], ["In", 0.25, 0.0, 0.1705], ["Al", 0.0, 0.75, 0.1705], ["In", 0.25, 0.5, 0.1705], ["Al", 0.5, 0.25, 0.1705], ["In", 0.75, 0.0, 0.1705], ["Al", 0.5, 0.75, 0.1705], ["In", 0.75, 0.5, 0.1705], ["As", 0.1142, 0.125, 0.1279], ["As", 0.3858, 0.375, 0.1279], ["As", 0.1142, 0.625, 0.1279], ["As", 0.3858, 0.875, 0.1279], ["As", 0.6142, 0.125, 0.1279], ["As", 0.8858, 0.375, 0.1279], ["As", 0.6142, 0.625, 0.1279], ["As", 0.8858, 0.875, 0.1279], ["Al", 0.9991, 0.0081, 0.0856], ["In", 0.2439, 0.2484, 0.0835], ["Al", 0.0046, 0.4944, 0.0861], ["In", 0.2453, 0.7546, 0.0872], ["Al", 0.4977, 0.0081, 0.0854], ["In", 0.7588, 0.241, 0.0837], ["Al", 0.507, 0.494, 0.0897], ["In", 0.7442, 0.7619, 0.0827], ["As", 0.099, 0.3643, 0.0401], ["As", 0.382, 0.1217, 0.0406], ["As", 0.1133, 0.8837, 0.044], ["As", 0.4092, 0.6356, 0.0522], ["As", 0.6129, 0.371, 0.0452], ["As", 0.9085, 0.1382, 0.0405], ["As", 0.6151, 0.9037, 0.0407], ["As", 0.8964, 0.6281, 0.0469], ["Al", 0.9243, 0.2433, 0.967], ["In", 0.2952, 0.9377, 0.0035], ["Al", 0.974, 0.7817, 0.0028], ["In", 0.2576, 0.5006, 0.0289], ["Al", 0.4832, 0.2684, 0.0003], ["In", 0.784, 0.0104, 0.9962], ["Al", 0.5205, 0.7506, 0.0034], ["In", 0.7232, 0.5343, 0.013], ["N", 0.6606, 0.9484, 0.8628], ["O", 0.549, 0.7571, 0.604], ["Si", 0.0276, 0.0949, 0.7267], ["O", 0.3371, 0.4008, 0.9083], ["Si", 0.0158, 0.9065, 0.8687], ["Si", 0.6941, 0.7763, 0.7619], ["O", 0.3719, 0.7802, 0.8156], ["N", 0.7949, 0.7847, 0.7269], ["Si", 0.6385, 0.9936, 0.5057], ["O", 0.7954, 0.2587, 0.8067], ["Si", 0.0144, 0.8829, 0.6685], ["N", 0.4081, 0.1592, 0.5787], ["O", 0.9529, 0.3977, 0.8179], ["Si", 0.4919, 0.0393, 0.6641], ["N", 0.5346, 0.4695, 0.8719], ["N", 0.0215, 0.4099, 0.7398], ["N", 0.9078, 0.2481, 0.5904], ["Si", 0.6988, 0.1928, 0.6884], ["Si", 0.2734, 0.512, 0.8009], ["Si", 0.3998, 0.4192, 0.8665], ["Si", 0.2317, 0.6276, 0.5849], ["Si", 0.0566, 0.3768, 0.7874], ["N", 0.3593, 0.5488, 0.4774], ["O", 0.2335, 0.7141, 0.9166], ["O", 0.8484, 0.631, 0.9505], ["Si", 0.8204, 0.3792, 0.8286], ["Si", 0.2735, 0.4395, 0.6464], ["O", 0.1169, 0.8596, 0.6394], ["Si", 0.6066, 0.6968, 0.6415], ["O", 0.3123, 0.2032, 0.4657], ["O", 0.0762, 0.7428, 0.9686], ["O", 0.1112, 0.1925, 0.5662], ["N", 0.51, 0.7501, 0.8801], ["N", 0.6506, 0.6787, 0.9869], ["Si", 0.4379, 0.2701, 0.6039], ["Si", 0.5899, 0.7227, 0.5023], ["Si", 0.6699, 0.2198, 0.9401], ["Si", 0.2041, 0.1509, 0.7836], ["Si", 0.1621, 0.8219, 0.5958], ["O", 0.2121, 0.0587, 0.5175], ["O", 0.5932, 0.0449, 0.5469], ["Si", 0.066, 0.3429, 0.696], ["Si", 0.4611, 0.4248, 0.7469], ["Si", 0.243, 0.4854, 0.4574], ["O", 0.2129, 0.8499, 0.7645], ["N", 0.2589, 0.1023, 0.8269], ["Si", 0.3686, 0.4711, 0.9474], ["O", 0.6098, 0.0956, 0.6788], ["O", 0.8081, 0.1902, 0.6613], ["Si", 0.8326, 0.791, 0.6776], ["Si", 0.7675, 0.9358, 0.8296], ["N", 0.3024, 0.753, 0.596], ["Si", 0.6393, 0.416, 0.6377], ["Si", 0.8947, 0.4864, 0.651], ["N", 0.7923, 0.1647, 0.9566], ["O", 0.2774, 0.5837, 0.5438], ["Si", 0.0114, 0.2982, 0.564], ["O", 0.112, 0.0444, 0.7655], ["O", 0.3863, 0.9947, 0.4743], ["O", 0.9064, 0.6418, 0.4736], ["O", 0.9158, 0.1195, 0.7519], ["N", 0.3192, 0.9198, 0.8752], ["O", 0.1496, 0.9445, 0.5748], ["Si", 0.5382, 0.6039, 0.8964], ["O", 0.8871, 0.5553, 0.6915], ["Si", 0.7589, 0.7419, 0.9619], ["Si", 0.1132, 0.0611, 0.5502], ["O", 0.0802, 0.207, 0.7076], ["O", 0.7475, 0.4945, 0.8185], ["O", 0.7728, 0.9791, 0.5105], ["Si", 0.5809, 0.0633, 0.877], ["O", 0.3608, 0.5258, 0.6674], ["O", 0.3535, 0.1365, 0.8951], ["Si", 0.1009, 0.9056, 0.7818], ["N", 0.4178, 0.9135, 0.5542], ["O", 0.7225, 0.7039, 0.5143], ["Si", 0.0373, 0.3228, 0.4756], ["Si", 0.6678, 0.4369, 0.8942], ["O", 0.0422, 0.4427, 0.5718], ["O", 0.1906, 0.3883, 0.681], ["O", 0.0293, 0.792, 0.8939], ["N", 0.2607, 0.0195, 0.9482], ["O", 0.2532, 0.6332, 0.7805], ["Si", 0.867, 0.288, 0.6323], ["O", 0.0418, 0.5782, 0.9197], ["N", 0.9674, 0.3632, 0.6619], ["O", 0.9015, 0.6101, 0.5487], ["O", 0.4015, 0.3843, 0.9816], ["O", 0.5026, 0.9971, 0.6205], ["N", 0.4793, 0.6898, 0.5356], ["O", 0.6929, 0.8049, 0.9246], ["O", 0.9475, 0.9693, 0.4633], ["Si", 0.4374, 0.7811, 0.5756], ["Si", 0.3675, 0.0079, 0.9144], ["O", 0.3837, 0.3004, 0.8428], ["Si", 0.9125, 0.5079, 0.7343], ["Si", 0.7993, 0.1549, 0.7751], ["O", 0.1822, 0.0295, 0.443], ["O", 0.3949, 0.1381, 0.6752], ["Si", 0.6887, 0.3474, 0.7362], ["O", 0.945, 0.5797, 0.6222], ["Si", 0.3554, 0.6493, 0.5114], ["Si", 0.9334, 0.7501, 0.7385], ["O", 0.3267, 0.4305, 0.4233], ["O", 0.4844, 0.5425, 0.7252], ["O", 0.1605, 0.3893, 0.477], ["Si", 0.3962, 0.8112, 0.859], ["O", 0.655, 0.6455, 0.7719], ["O", 0.2172, 0.5232, 0.6152], ["Si", 0.204, 0.9924, 0.8543], ["O", 0.0431, 0.2032, 0.454], ["N", 0.7177, 0.2051, 0.7382], ["Si", 0.5991, 0.8625, 0.898], ["O", 0.7455, 0.8248, 0.8027], ["N", 0.3865, 0.792, 0.9758], ["O", 0.6739, 0.5757, 0.905], ["N", 0.1105, 0.9081, 0.8299], ["O", 0.7787, 0.3766, 0.8735], ["Si", 0.265, 0.0811, 0.4757], ["N", 0.0982, 0.0178, 0.8896], ["O", 0.4577, 0.9393, 0.6939], ["N", 0.7809, 0.4139, 0.6334], ["N", 0.1008, 0.6891, 0.5813], ["O", 0.8809, 0.9035, 0.6538], ["Si", 0.0942, 0.7073, 0.9246], ["N", 0.3197, 0.7791, 0.4901], ["N", 0.5154, 0.7213, 0.6796], ["O", 0.7661, 0.0448, 0.8007], ["O", 0.436, 0.324, 0.7152], ["O", 0.65, 0.3316, 0.6894], ["O", 0.3523, 0.4324, 0.7744], ["Si", 0.3763, 0.1655, 0.8494], ["Si", 0.4777, 0.0385, 0.5738], ["Si", 0.9352, 0.525, 0.9443], ["O", 0.0523, 0.1555, 0.9541], ["O", 0.5601, 0.1926, 0.9669], ["N", 0.7837, 0.4519, 0.7464], ["O", 0.9851, 0.3073, 0.5177], ["Si", 0.1351, 0.0702, 0.9338], ["O", 0.1512, 0.4579, 0.8061], ["Si", 0.9073, 0.9508, 0.5071], ["O", 0.0394, 0.9909, 0.6976], ["Si", 0.3676, 0.2075, 0.7136], ["N", 0.5889, 0.5495, 0.6486], ["N", 0.3017, 0.1686, 0.751], ["Si", 0.0006, 0.5759, 0.5791], ["O", 0.2708, 0.5589, 0.9673], ["N", 0.5594, 0.3236, 0.6164], ["O", 0.1087, 0.2485, 0.7904], ["O", 0.9171, 0.8183, 0.5208], ["N", 0.44, 0.5932, 0.9322], ["O", 0.5765, 0.6446, 0.4609], ["O", 0.9469, 0.4092, 0.4517], ["Si", 0.4895, 0.8196, 0.7134], ["O", 0.7366, 0.7362, 0.6497], ["N", 0.5898, 0.404, 0.768], ["O", 0.9867, 0.0291, 0.5346], ["N", 0.9223, 0.3975, 0.9592], ["O", 0.9417, 0.6244, 0.759], ["O", 0.6574, 0.3605, 0.933], ["Si", 0.8628, 0.6937, 0.5141], ["O", 0.9872, 0.8457, 0.7679], ["O", 0.3295, 0.3329, 0.6247], ["O", 0.607, 0.0744, 0.4688], ["O", 0.1425, 0.5835, 0.4461], ["Si", 0.4792, 0.58, 0.6804], ["Si", 0.3072, 0.7558, 0.7741], ["Si", 0.3323, 0.684, 0.9498], ["N", 0.5111, 0.977, 0.9123], ["N", 0.9781, 0.7611, 0.6924], ["Si", 0.6871, 0.5143, 0.7773], ["O", 0.6401, 0.1724, 0.8953], ["O", 0.3335, 0.521, 0.843], ["N", 0.8464, 0.843, 0.9811], ["N", 0.563, 0.8661, 0.494], ["O", 0.5853, 0.8457, 0.7465], ["Si", 0.415, 0.8823, 0.5044], ["O", 0.8881, 0.9271, 0.8537], ["O", 0.4978, 0.1041, 0.8411], ["O", 0.3883, 0.7629, 0.7381]]}, "structure_after_r2scan": {"lattice_angstrom": [[11.771, 0.0, 0.0], [0.0, 11.771, 0.0], [0.0, 0.0, 34.522]], "sites_fractional": [["Al", 0.0292, 0.0569, 0.4356], ["In", 0.2584, 0.2541, 0.4106], ["Al", 0.9826, 0.5517, 0.4407], ["In", 0.2314, 0.7527, 0.43], ["Al", 0.4943, 0.0249, 0.4349], ["In", 0.8054, 0.3049, 0.4146], ["Al", 0.4519, 0.5322, 0.4344], ["In", 0.7035, 0.7107, 0.4172], ["As", 0.1026, 0.3744, 0.378], ["As", 0.4007, 0.1171, 0.3793], ["As", 0.0944, 0.873, 0.386], ["As", 0.377, 0.6476, 0.3815], ["As", 0.6061, 0.3895, 0.3931], ["As", 0.8939, 0.1266, 0.3826], ["As", 0.5987, 0.8834, 0.388], ["As", 0.8804, 0.6228, 0.3825], ["Al", 0.001, 0.2486, 0.3379], ["In", 0.2424, 0.9874, 0.3433], ["Al", 0.0003, 0.7498, 0.34], ["In", 0.2499, 0.5002, 0.3422], ["Al", 0.5082, 0.2551, 0.3417], ["In", 0.7479, 0.999, 0.3433], ["Al", 0.4995, 0.7569, 0.3403], ["In", 0.7427, 0.4937, 0.3407], ["As", 0.1142, 0.125, 0.2984], ["As", 0.3858, 0.375, 0.2984], ["As", 0.1142, 0.625, 0.2984], ["As", 0.3858, 0.875, 0.2984], ["As", 0.6142, 0.125, 0.2984], ["As", 0.8858, 0.375, 0.2984], ["As", 0.6142, 0.625, 0.2984], ["As", 0.8858, 0.875, 0.2984], ["Al", 0.0, 0.0, 0.2557], ["In", 0.25, 0.25, 0.2557], ["Al", 0.0, 0.5, 0.2557], ["In", 0.25, 0.75, 0.2557], ["Al", 0.5, 0.0, 0.2557], ["In", 0.75, 0.25, 0.2557], ["Al", 0.5, 0.5, 0.2557], ["In", 0.75, 0.75, 0.2557], ["As", 0.1142, 0.375, 0.2131], ["As", 0.3858, 0.125, 0.2131], ["As", 0.1142, 0.875, 0.2131], ["As", 0.3858, 0.625, 0.2131], ["As", 0.6142, 0.375, 0.2131], ["As", 0.8858, 0.125, 0.2131], ["As", 0.6142, 0.875, 0.2131], ["As", 0.8858, 0.625, 0.2131], ["Al", 0.0, 0.25, 0.1705], ["In", 0.25, 0.0, 0.1705], ["Al", 0.0, 0.75, 0.1705], ["In", 0.25, 0.5, 0.1705], ["Al", 0.5, 0.25, 0.1705], ["In", 0.75, 0.0, 0.1705], ["Al", 0.5, 0.75, 0.1705], ["In", 0.75, 0.5, 0.1705], ["As", 0.1142, 0.125, 0.1279], ["As", 0.3858, 0.375, 0.1279], ["As", 0.1142, 0.625, 0.1279], ["As", 0.3858, 0.875, 0.1279], ["As", 0.6142, 0.125, 0.1279], ["As", 0.8858, 0.375, 0.1279], ["As", 0.6142, 0.625, 0.1279], ["As", 0.8858, 0.875, 0.1279], ["Al", 0.0002, 0.0074, 0.0845], ["In", 0.2433, 0.2489, 0.0836], ["Al", 0.0042, 0.4939, 0.0854], ["In", 0.2452, 0.7537, 0.0873], ["Al", 0.4977, 0.0069, 0.0846], ["In", 0.758, 0.2409, 0.0833], ["Al", 0.5061, 0.4934, 0.0886], ["In", 0.7443, 0.7595, 0.083], ["As", 0.0948, 0.3595, 0.039], ["As", 0.3761, 0.1165, 0.0394], ["As", 0.1076, 0.8753, 0.0424], ["As", 0.4041, 0.6325, 0.0505], ["As", 0.6072, 0.3648, 0.0433], ["As", 0.9026, 0.134, 0.0382], ["As", 0.6098, 0.8947, 0.0391], ["As", 0.8911, 0.6238, 0.0445], ["Al", 0.9108, 0.231, 0.9647], ["In", 0.2886, 0.9306, 0.0019], ["Al", 0.9658, 0.776, 0.9999], ["In", 0.2534, 0.4956, 0.0277], ["Al", 0.4761, 0.2607, 0.9985], ["In", 0.7728, 0.0018, 0.9953], ["Al", 0.5117, 0.7424, 0.0004], ["In", 0.7161, 0.5292, 0.0111], ["N", 0.6499, 0.9364, 0.8592], ["O", 0.5396, 0.7549, 0.6004], ["Si", 0.0163, 0.0841, 0.7239], ["O", 0.3249, 0.3907, 0.9061], ["Si", 0.0053, 0.8911, 0.865], ["Si", 0.6813, 0.7638, 0.758], ["O", 0.3701, 0.7827, 0.8098], ["N", 0.7833, 0.7718, 0.7235], ["Si", 0.6296, 0.986, 0.5028], ["O", 0.7846, 0.2481, 0.8027], ["Si", 0.0031, 0.8721, 0.6655], ["N", 0.3954, 0.1509, 0.5742], ["O", 0.9424, 0.3861, 0.8143], ["Si", 0.479, 0.0294, 0.6608], ["N", 0.5226, 0.4565, 0.8689], ["N", 0.009, 0.3979, 0.7361], ["N", 0.8961, 0.2389, 0.5866], ["Si", 0.6854, 0.1826, 0.685], ["Si", 0.2624, 0.5054, 0.7981], ["Si", 0.3874, 0.4066, 0.8642], ["Si", 0.2215, 0.621, 0.582], ["Si", 0.0457, 0.3656, 0.7837], ["N", 0.352, 0.5424, 0.4752], ["O", 0.2234, 0.7021, 0.9135], ["O", 0.8387, 0.6207, 0.9478], ["Si", 0.8097, 0.3677, 0.8252], ["Si", 0.2614, 0.4302, 0.6431], ["O", 0.1066, 0.8504, 0.6368], ["Si", 0.5949, 0.6891, 0.6368], ["O", 0.3067, 0.201, 0.4663], ["O", 0.0664, 0.7407, 0.9646], ["O", 0.102, 0.1861, 0.5631], ["N", 0.5021, 0.7371, 0.8755], ["N", 0.641, 0.671, 0.9835], ["Si", 0.4251, 0.2605, 0.5997], ["Si", 0.5803, 0.7159, 0.4997], ["Si", 0.657, 0.2073, 0.9376], ["Si", 0.1928, 0.1393, 0.7811], ["Si", 0.152, 0.8146, 0.5928], ["O", 0.1978, 0.0469, 0.5137], ["O", 0.5839, 0.0371, 0.5441], ["Si", 0.0531, 0.3312, 0.6923], ["Si", 0.4528, 0.4159, 0.7431], ["Si", 0.2364, 0.4792, 0.455], ["O", 0.2031, 0.8424, 0.7598], ["N", 0.2463, 0.0903, 0.8243], ["Si", 0.3593, 0.462, 0.945], ["O", 0.5975, 0.0833, 0.6762], ["O", 0.7931, 0.18, 0.6572], ["Si", 0.8216, 0.7793, 0.6744], ["Si", 0.7559, 0.9234, 0.8261], ["N", 0.2918, 0.7468, 0.5928], ["Si", 0.6273, 0.4087, 0.6313], ["Si", 0.8823, 0.476, 0.6475], ["N", 0.7786, 0.1535, 0.9548], ["O", 0.267, 0.5777, 0.541], ["Si", 0.0007, 0.2909, 0.561], ["O", 0.0992, 0.0336, 0.7626], ["O", 0.3771, 0.9891, 0.4715], ["O", 0.8993, 0.6347, 0.4717], ["O", 0.9041, 0.1084, 0.7486], ["N", 0.3082, 0.9062, 0.872], ["O", 0.1399, 0.9384, 0.5727], ["Si", 0.5287, 0.5919, 0.893], ["O", 0.8737, 0.5438, 0.6881], ["Si", 0.7506, 0.7336, 0.9594], ["Si", 0.1025, 0.054, 0.5475], ["O", 0.0681, 0.1956, 0.7041], ["O", 0.7391, 0.4841, 0.815], ["O", 0.7641, 0.9699, 0.5069], ["Si", 0.569, 0.0505, 0.874], ["O", 0.3498, 0.5113, 0.666], ["O", 0.3422, 0.121, 0.8923], ["Si", 0.0905, 0.8941, 0.7783], ["N", 0.407, 0.9067, 0.5509], ["O", 0.7137, 0.6989, 0.5117], ["Si", 0.0296, 0.3198, 0.4733], ["Si", 0.6556, 0.4235, 0.8911], ["O", 0.0321, 0.4354, 0.5701], ["O", 0.1775, 0.3761, 0.6767], ["O", 0.0191, 0.7743, 0.8888], ["N", 0.2492, 0.0053, 0.9454], ["O", 0.2404, 0.6309, 0.781], ["Si", 0.8545, 0.2765, 0.6285], ["O", 0.0329, 0.5667, 0.9184], ["N", 0.9538, 0.352, 0.6584], ["O", 0.8896, 0.6032, 0.5467], ["O", 0.395, 0.376, 0.9788], ["O", 0.4899, 0.9908, 0.617], ["N", 0.4697, 0.6829, 0.533], ["O", 0.6858, 0.7922, 0.9206], ["O", 0.9456, 0.9648, 0.462], ["Si", 0.4268, 0.775, 0.572], ["Si", 0.3557, 0.992, 0.9118], ["O", 0.3702, 0.2879, 0.8403], ["Si", 0.8994, 0.4955, 0.7308], ["Si", 0.7875, 0.143, 0.7718], ["O", 0.1779, 0.0353, 0.4386], ["O", 0.3833, 0.1284, 0.6722], ["Si", 0.6761, 0.3346, 0.7333], ["O", 0.9326, 0.5715, 0.6196], ["Si", 0.346, 0.6434, 0.5086], ["Si", 0.9222, 0.7376, 0.7353], ["O", 0.3219, 0.4234, 0.4215], ["O", 0.4872, 0.5278, 0.7194], ["O", 0.1529, 0.3856, 0.4757], ["Si", 0.3893, 0.802, 0.8547], ["O", 0.6435, 0.6332, 0.7685], ["O", 0.2082, 0.518, 0.6129], ["Si", 0.1931, 0.9786, 0.8515], ["O", 0.0346, 0.1991, 0.4528], ["N", 0.7057, 0.1922, 0.7349], ["Si", 0.5905, 0.8491, 0.8947], ["O", 0.7314, 0.8141, 0.7985], ["N", 0.3784, 0.7838, 0.972], ["O", 0.6643, 0.5624, 0.9009], ["N", 0.1003, 0.8954, 0.8262], ["O", 0.7655, 0.3627, 0.8696], ["Si", 0.2579, 0.0781, 0.4735], ["N", 0.0875, 1.0, 0.8869], ["O", 0.4447, 0.9271, 0.6897], ["N", 0.7686, 0.4039, 0.6294], ["N", 0.0902, 0.6814, 0.5788], ["O", 0.87, 0.8915, 0.6505], ["Si", 0.0845, 0.6965, 0.9217], ["N", 0.3105, 0.7726, 0.4873], ["N", 0.5034, 0.7098, 0.675], ["O", 0.7556, 0.0332, 0.7974], ["O", 0.423, 0.3127, 0.7129], ["O", 0.6369, 0.3199, 0.6867], ["O", 0.3428, 0.4355, 0.7691], ["Si", 0.3641, 0.1525, 0.847], ["Si", 0.4672, 0.0306, 0.5702], ["Si", 0.9252, 0.514, 0.9425], ["O", 0.0376, 0.1396, 0.9504], ["O", 0.5456, 0.1819, 0.9637], ["N", 0.7715, 0.4391, 0.743], ["O", 0.9747, 0.3048, 0.5152], ["Si", 0.1223, 0.0537, 0.9313], ["O", 0.1417, 0.4471, 0.801], ["Si", 0.8993, 0.9438, 0.5048], ["O", 0.0275, 0.9795, 0.695], ["Si", 0.3559, 0.1957, 0.7111], ["N", 0.5749, 0.5416, 0.6413], ["N", 0.2896, 0.154, 0.7481], ["Si", 0.9895, 0.5686, 0.5766], ["O", 0.2629, 0.5504, 0.9649], ["N", 0.5476, 0.3118, 0.6128], ["O", 0.0967, 0.237, 0.7864], ["O", 0.9094, 0.8113, 0.5184], ["N", 0.4301, 0.5831, 0.9285], ["O", 0.5675, 0.6373, 0.459], ["O", 0.9402, 0.4058, 0.4494], ["Si", 0.476, 0.8069, 0.7091], ["O", 0.7252, 0.7259, 0.6464], ["N", 0.5785, 0.3915, 0.7655], ["O", 0.974, 0.0221, 0.534], ["N", 0.9102, 0.385, 0.9559], ["O", 0.9286, 0.612, 0.7556], ["O", 0.6455, 0.3478, 0.9297], ["Si", 0.8538, 0.6872, 0.5117], ["O", 0.977, 0.8334, 0.7643], ["O", 0.3183, 0.3259, 0.6203], ["O", 0.5988, 0.0684, 0.4664], ["O", 0.1366, 0.5783, 0.4436], ["Si", 0.4698, 0.5682, 0.6753], ["Si", 0.2979, 0.7497, 0.7707], ["Si", 0.3234, 0.6747, 0.9468], ["N", 0.4999, 0.9618, 0.9085], ["N", 0.9663, 0.7502, 0.6892], ["Si", 0.6763, 0.502, 0.7742], ["O", 0.6271, 0.1592, 0.8927], ["O", 0.3218, 0.5082, 0.8402], ["N", 0.8381, 0.8354, 0.9776], ["N", 0.5529, 0.8593, 0.4913], ["O", 0.5724, 0.8323, 0.7419], ["Si", 0.4048, 0.8762, 0.5011], ["O", 0.8782, 0.911, 0.8487], ["O", 0.4857, 0.0918, 0.838], ["O", 0.3745, 0.7479, 0.7333]]}, "definitions": "The barrier for holes is the channel's valence edge less the insulator's, and that for electrons is the insulator's conduction edge less the channel's. By our own rule, the glass's valence edge passes over one filled level for every 20 anions, which in oxides usually puts it 0.2 to 0.7 eV under the highest, and with nitrogen can put it further. Its conduction edge passes over up to as many empty levels that are spread over fewer than ten atoms.", "run_times": ["r²SCAN and HSE06 on the channel's crystal in our DFT code (8 atoms): 322 s on 16 vCPUs (Intel Xeon).", "melt, quench and vibrations of the glass with PET-MAD, 6 runs (118 atoms): 2,823 to 2,901 s each on 4 vCPUs (AMD EPYC).", "r²SCAN relaxation of the glass in our DFT code, 6 runs (118 atoms): 81 to 374 s each on 16 vCPUs (AMD EPYC, Intel Xeon).", "levels of the glass in our DFT code, once with HSE06 and twice with dielectric-dependent PBE0, 6 runs (118 atoms): 159 to 203 s each on 16 vCPUs (AMD EPYC).", "melt and quench of the insulator on the channel with PET-MAD, 10 runs (268 atoms): 621 to 1,804 s each on 16 vCPUs (AMD EPYC, Intel Xeon).", "r²SCAN relaxation of the stack in our DFT code, 10 runs (268 atoms): 190 to 486 s each on 16 vCPUs (AMD EPYC, Intel Xeon)."]}